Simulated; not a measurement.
{"material": "amorphous AlN", "defect": "interstitial Ag", "method": "These results are calculated by density functional theory, in the hybrid HSE06 unless a key names another functional. The film is modelled by 6 periodic cells, with no surface, which were chosen from 12 for a low energy and a wide gap. First the learned potential PET-MAD-S 1.6 quenched them from the melt at about 100 K/ps, with springs to keep hot anions from pairing. r²SCAN then aged each by keeping whichever of over 100 local disturbances lowered it, and r²SCAN+rVV10 relaxed it to zero stress. Plain r²SCAN then relaxed its atoms once more. Each site is a random hollow of a cell. The film only relaxes about the defect, and isn't melted or annealed with it, so an impurity that was there during growth may be bonded otherwise. The search can move the defect by a bond or more, and to another place at each charge. Our plane-wave PAW DFT code relaxed each charge at fixed volume and spin, first in r²SCAN (500 eV) from distorted starts and from the neighbouring charges' structures, and then in HSE06 (450 eV) from the best of those, and at some sites also from the bond that two holes make in the cell with nothing added, at the k-point (¼, ¼, ¼), with Γ too for the band edges. Spin–orbit coupling and zero-point motion are left out. Charged cells have Kumagai and Oba's correction, and vertical levels that of Gake et al., both in our own code, with the film's dielectric constants from perturbation theory in r²SCAN, at Γ in one to three of its cells. A carrier that is trapped away from the defect gets a point charge of its own, even in a neutral cell. Where such a neutral has one pair and no spin, the defect's point charge is shifted by the dipole of the ions' moves. With a distant carrier the correction is rough, and can be off by more than the error stated below.", "known_error": "In our tests, mostly on vacancies, H and main-group guests in oxides and nitrides, a site's thermodynamic level in HSE06 moved by 0.05 eV in VASP at the same structures (root mean square), by 0.2 in a cell four times as large, and by 0.2 with 60% more starts, which moved a mean of six sites by 0.1. Most hardly moved, and a few by 1 eV or more. Those starts moved HSE06's vertical levels by 0.4 eV, and formation energies in both HSE06 and r²SCAN by 0.2, apart from two sites in Si₃N₄. Where we compared them, HSE06's gaps of such cells lay from about 1.5 eV under measured ones (SiO₂ and AlN) to about 1 over (Nb₂O₅), so whether a level near an edge is in a real film's gap isn't settled.", "check_against_measurements": "We found no measured level of an identified defect in an amorphous nitride. In HSE06, eleven vertical levels in amorphous oxides were 0.9 eV from measured absorption, photoemission and detrapping energies (root mean square), which misses our bar of 0.6, though an absorption also has the attraction that these leave out. The error in a change was 1.2 eV, against 2.1 for predicting none. HSE06's thermodynamic levels in two silicate glasses failed against redox potentials in melts: under 80% of pairs were in order, and changes were worse than predicting none. A melt compensates each charge and these cells don't, and the errors follow the defect's charge, by about 1 eV for each unit.", "definitions": "A level is the Fermi level at which two relaxed charges are equal in energy, whatever barrier lies between them. A vertical level keeps the atoms of its first charge, and has no attraction between electron and hole. Each method's edges are its own highest filled and lowest empty levels of the same cell with nothing added. They can be tail states, and they and the film's own traps can lie on the miscoordinated atoms that a fast quench leaves. U is the level at which a charge gains an electron less that at which it loses one. It is given only at sites where every carrier is on or beside the defect, and the spin on the Ag changes in both steps with no bond between anions made or broken, so its mean needn't be the difference of the mean levels. A carrier counts as spread if under about half of it lies in a sphere of 15 atoms' volume. So small a cell can't hold a shallow, hydrogen-like state. A state with no unpaired electron is spin-restricted. Some vertical levels' final states were also tried with two unpaired electrons, of parallel or opposed spins, and the lowest that is on or beside the defect counts. Each method has its own state of each charge, which is the lowest that it found before any correction, except that one with a spread carrier has to be 0.7 eV lower to count, and one with a carrier trapped elsewhere 0.5 eV. Charges that weren't tried can be lower, as the film itself can trap further carriers. A bond is any contact within 0.45 Å of the covalent radii's sum that no third atom bridges at over 80°. But two cations, or two anions, that have two N or O neighbours in common count as bonded only if they share a filled orbital near the gap. Formation energies have the Fermi level at the method's own valence edge, and exchange atoms with fcc Ag. They leave out what the glass itself gained, where undoing the defect shows a gain. If the Ag held all the change, its formal valence would be the charge. An atom's spin or share is that in its Voronoi cell. Where a state lists contacts between the film's cations, two that have an N or O neighbour in common appear only if they share a filled orbital near the gap. A real bond can be missing from that list.", "charges_tried": ["+3", "+2", "+1", "0", "−1"], "site": "1 of 6", "place_angstrom": [3.83, 1.13, 6.81], "the_host_cells_atoms_by_number_of_bonds_in_r2scan": {"Al": {"3": 3, "4": 49, "5": 2}, "N": {"3": 2, "4": 51, "5": 1}}, "structure_before_relaxing_made_from_the_r2scan_host": {"lattice_angstrom": [[10.972, -0.127, -0.09], [-0.129, 10.337, -0.141], [-0.092, -0.14, 10.443]], "positions_angstrom": {"Al1": [5.47, 5.63, 4.34], "Al2": [7.01, 1.34, 4.86], "Al3": [6.74, 2.03, 1.72], "Al4": [10.19, 6.32, 4.29], "Al5": [3.84, 8.6, 9.27], "Al6": [10.75, 4.83, 9.37], "Al7": [0.8, 8.57, 9.4], "Al8": [9.38, 4.44, 1.67], "Al9": [1.65, 6.93, 5.14], "Al10": [2.84, 5.23, 2.66], "Al11": [7.05, 6.81, 0.55], "Al12": [7.99, 4.62, 7.83], "Al13": [0.64, 9.15, 3.95], "Al14": [5.4, 4.92, 1.94], "Al15": [9.89, 7.21, 7.39], "Al16": [7.62, 1.52, 7.86], "Al17": [5.3, 0.27, 7.46], "Al18": [8.82, 9.22, 3.79], "Al19": [3.38, 9.88, 4.87], "Al20": [5.1, 5.78, 8.97], "Al21": [0.51, 3.76, 3.93], "Al22": [2.85, 6.71, 0.05], "Al23": [0.71, 2.56, 0.64], "Al24": [5.67, 0.58, 10.02], "Al25": [2.01, 1.23, 3.03], "Al26": [10.78, 9.93, 0.9], "Al27": [3.81, 2.55, 0.87], "Al28": [4.61, 7.52, 6.63], "Al29": [10.83, 4.55, 6.49], "Al30": [7.0, 8.49, 8.48], "Al31": [8.34, 4.03, 4.35], "Al32": [1.98, 2.13, 6.27], "Al33": [9.34, 7.15, -0.18], "Al34": [4.79, 7.89, 2.25], "Al35": [5.08, 0.34, 2.57], "Al36": [6.36, 3.67, 9.68], "Al37": [7.57, 9.3, 1.2], "Al38": [2.52, 3.76, 8.76], "Al39": [2.58, 9.75, 1.14], "Al40": [0.64, 7.19, 1.79], "Al41": [4.37, 2.76, 3.86], "Al42": [7.81, 6.54, 2.83], "Al43": [3.14, 4.66, 5.68], "Al44": [10.6, 0.41, 8.47], "Al45": [9.1, 2.41, 10.29], "Al46": [0.74, 9.64, 6.51], "Al47": [8.67, 9.6, 6.28], "Al48": [2.26, 6.15, 7.94], "Al49": [7.73, 6.75, 5.73], "Al50": [2.4, 0.83, 9.16], "Al51": [5.85, 8.85, 4.79], "Al52": [9.99, 1.54, 5.62], "Al53": [9.47, 1.6, 2.7], "Al54": [5.18, 3.38, 6.76], "N55": [8.71, 6.1, 1.23], "N56": [3.77, 8.3, 0.71], "N57": [3.51, 0.99, 1.84], "N58": [4.13, 0.13, 9.01], "N59": [1.88, 8.89, 5.3], "N60": [8.19, 7.98, 7.05], "N61": [5.94, 7.04, 5.39], "N62": [6.19, 1.79, 6.59], "N63": [10.28, 0.98, 10.23], "N64": [6.8, 0.02, 8.61], "N65": [6.06, 4.54, 7.99], "N66": [1.33, 0.89, 7.56], "N67": [0.32, 3.02, 5.7], "N68": [9.24, 0.91, 7.22], "N69": [8.5, 4.9, 6.07], "N70": [7.76, 8.08, 10.09], "N71": [6.0, 5.39, 0.2], "N72": [1.4, 10.07, 10.19], "N73": [8.68, 7.36, 4.2], "N74": [1.93, 4.93, 4.28], "N75": [0.96, 4.72, 8.14], "N76": [0.52, 7.38, 3.55], "N77": [1.17, 9.91, 2.4], "N78": [2.24, 7.64, 8.94], "N79": [10.5, 3.85, 0.26], "N80": [7.4, 9.87, 4.85], "N81": [2.93, 1.44, 4.68], "N82": [0.0, 6.48, 6.11], "N83": [4.41, 6.22, 2.89], "N84": [2.27, 2.5, 10.09], "N85": [6.92, 4.95, 3.31], "N86": [10.84, 8.04, 0.34], "N87": [8.68, 2.14, 4.41], "N88": [3.38, 5.31, 9.24], "N89": [8.44, 2.71, 1.56], "N90": [4.63, 9.35, 6.15], "N91": [3.94, 3.73, 2.26], "N92": [9.92, 4.64, 3.47], "N93": [5.26, 7.59, 8.43], "N94": [9.4, 5.9, 8.72], "N95": [4.79, 4.11, 5.09], "N96": [5.9, 1.79, 3.42], "N97": [3.23, 3.27, 7.09], "N98": [8.01, 3.02, 8.94], "N99": [3.1, 6.41, 6.32], "N100": [10.26, 9.9, 5.0], "N101": [9.12, 10.03, 2.12], "N102": [0.51, 2.34, 2.6], "N103": [4.54, 9.26, 3.49], "N104": [6.39, 0.22, 1.23], "N105": [1.79, 5.93, 1.28], "N106": [6.67, 7.82, 2.07], "N107": [5.6, 2.51, 0.18], "N108": [10.71, 8.84, 7.85], "Ag109": [3.83, 1.13, 6.81]}}, "gap_in_hse06_ev": 3.72, "gap_in_r2scan_ev": 2.96, "levels": [{"charges": "+3/+2", "above_valence_edge_in_hse06_ev": 0.76, "below_conduction_edge_in_hse06_ev": 2.97, "above_valence_edge_in_r2scan_ev": -0.1, "notes_on_hse06": ["Here a carrier lies mainly on the film's atoms beyond the defect's first neighbours at charge +3, in a trap that the film has anyway or that the defect made."]}, {"charges": "+2/+1", "above_valence_edge_in_hse06_ev": -0.1, "below_conduction_edge_in_hse06_ev": 3.82, "above_valence_edge_in_r2scan_ev": -0.57, "notes_on_hse06": ["Here it lies below the valence edge, so charge +2 is at best metastable.", "Here the spin changes on the atoms beside the Ag, and hardly on the Ag itself."]}, {"charges": "+1/0", "above_valence_edge_in_hse06_ev": 2.85, "below_conduction_edge_in_hse06_ev": 0.87, "above_valence_edge_in_r2scan_ev": 2.23}, {"charges": "0/−1", "above_valence_edge_in_hse06_ev": 2.95, "below_conduction_edge_in_hse06_ev": 0.77, "above_valence_edge_in_r2scan_ev": 2.34}, {"charges": "+3/+1", "above_valence_edge_in_hse06_ev": 0.33, "below_conduction_edge_in_hse06_ev": 3.4, "above_valence_edge_in_r2scan_ev": -0.34, "notes_on_hse06": ["Here a carrier lies mainly on the film's atoms beyond the defect's first neighbours at charge +3, in a trap that the film has anyway or that the defect made."]}], "vertical_levels": [{"from_charge": "+2", "to_charge": "+1", "above_valence_edge_in_hse06_ev": 0.71, "below_conduction_edge_in_hse06_ev": 3.01}, {"from_charge": "+1", "to_charge": "0", "above_valence_edge_in_hse06_ev": 3.87, "below_conduction_edge_in_hse06_ev": -0.14, "notes_on_hse06": ["Here it lies within the conduction band."]}, {"from_charge": "0", "to_charge": "+1", "above_valence_edge_in_hse06_ev": 1.81, "below_conduction_edge_in_hse06_ev": 1.92}, {"from_charge": "0", "to_charge": "−1", "above_valence_edge_in_hse06_ev": 3.7, "below_conduction_edge_in_hse06_ev": 0.03}, {"from_charge": "−1", "to_charge": "0", "above_valence_edge_in_hse06_ev": 2.17, "below_conduction_edge_in_hse06_ev": 1.55}], "u_by_charge_in_hse06_ev": {"0": 0.1}, "states_in_hse06": [{"charge": "+3", "unpaired_electrons": 0, "carriers": "some trapped elsewhere in the film", "lowest_of_the_charges_tried_at_fermi_levels": "below 0.33 eV", "formation_energy_in_r2scan_ev": 2.11, "correction_included_in_hse06_ev": 2.28, "bonds_of_the_added_Ag": "N at 2.07, N at 2.09, Al at 2.46, Al at 2.52 Å", "new_bonds_between_anions": ["N63–N72 at 1.58 Å"], "trapped_pairs": [{"what": "two holes, in a new bond", "mainly_on": [{"atom": "N63", "from_the_added_atom_angstrom": 5.9, "bonds": "N at 1.58, Al at 1.95, Al at 1.97, Al at 2.02 Å"}, {"atom": "N72", "from_the_added_atom_angstrom": 5.1, "bonds": "N at 1.58, Al at 1.86, Al at 1.87, Al at 1.99 Å"}]}], "other_minima": [{"uncorrected_energy_over_this_in_hse06_ev": 0.54, "unpaired_electrons": 2}, {"uncorrected_energy_over_this_in_hse06_ev": 0.68, "unpaired_electrons": 2}, {"uncorrected_energy_over_this_in_hse06_ev": 2.47, "unpaired_electrons": 2, "carriers": "some away from the defect"}], "unpaired_electrons_tried_in_either_method": [0, 2], "starts": {"HSE06": 5, "r²SCAN": 23}, "largest_force_ev_per_angstrom": 0.02, "relaxed_positions_of_atoms_that_moved_over_0.15_angstrom": {"Al1": [5.43, 5.72, 4.21], "Al6": [10.89, 4.92, 9.54], "Al12": [8.13, 4.76, 7.94], "Al17": [5.19, -0.03, 7.65], "Al26": [10.64, 9.74, 1.16], "Al29": [11.31, 4.49, 6.52], "Al40": [0.55, 7.07, 1.79], "Al44": [10.69, 0.33, 8.39], "Al45": [9.0, 2.62, 10.27], "Al54": [6.3, 4.0, 6.31], "N58": [4.1, 0.05, 9.16], "N62": [6.61, 2.12, 6.4], "N63": [11.02, 0.55, 10.32], "N65": [6.21, 4.74, 8.02], "N69": [8.01, 4.87, 6.0], "N72": [1.26, 10.21, 10.06], "N75": [1.04, 4.86, 8.27], "N97": [2.86, 3.35, 7.07], "N105": [1.66, 5.81, 1.19], "Ag109": [4.61, 2.26, 6.98]}}, {"charge": "+2", "unpaired_electrons": 1, "carriers": "on or beside the defect", "formation_energy_in_r2scan_ev": 2.0, "correction_included_in_hse06_ev": 1.26, "bonds_of_the_added_Ag": "N at 2.20, N at 2.43, N at 2.55, Al at 2.57, Al at 2.64, Al at 2.76 Å", "atoms_with_most_spin": [{"atom": "N97", "spin": 0.63, "from_the_added_atom_angstrom": 2.2, "bonds": "Al at 1.88, Al at 1.91, Al at 1.97, Ag at 2.20 Å"}, {"atom": "N75", "spin": 0.13, "from_the_added_atom_angstrom": 4.2, "bonds": "Al at 1.81, Al at 1.84, Al at 1.87, Al at 1.96 Å"}], "other_minima": [{"uncorrected_energy_over_this_in_hse06_ev": -0.43, "unpaired_electrons": 1, "carriers": "some trapped elsewhere in the film"}], "unpaired_electrons_tried_in_either_method": [1], "starts": {"HSE06": 2, "r²SCAN": 23}, "largest_force_ev_per_angstrom": 0.014, "relaxed_positions_of_atoms_that_moved_over_0.15_angstrom": {"Al12": [8.1, 4.69, 7.93], "Al29": [11.27, 4.5, 6.42], "Al38": [2.45, 3.86, 8.94], "Al54": [6.2, 3.84, 6.36], "N62": [6.37, 1.91, 6.55], "N69": [7.91, 4.77, 6.02], "N97": [2.81, 3.44, 7.05], "Ag109": [4.59, 2.6, 8.05]}}, {"charge": "+1", "unpaired_electrons": 0, "carriers": "on or beside the defect", "lowest_of_the_charges_tried_at_fermi_levels": "above 0.33 eV and below 2.85 eV", "formation_energy_in_r2scan_ev": 1.43, "correction_included_in_hse06_ev": 0.45, "bonds_of_the_added_Ag": "N at 2.07, N at 2.11, Al at 2.45, Al at 2.52 Å", "unpaired_electrons_tried_in_either_method": [0, 2], "starts": {"HSE06": 2, "r²SCAN": 16}, "largest_force_ev_per_angstrom": 0.014, "relaxed_positions_of_atoms_that_moved_over_0.15_angstrom": {"Al12": [8.13, 4.72, 7.95], "Al17": [5.21, -0.02, 7.64], "Al29": [11.34, 4.49, 6.47], "Al54": [6.3, 3.98, 6.32], "N62": [6.59, 2.1, 6.42], "N65": [6.21, 4.71, 8.03], "N69": [8.0, 4.85, 5.99], "N75": [1.0, 4.84, 8.26], "N97": [2.83, 3.37, 7.05], "Ag109": [4.59, 2.28, 7.04]}}, {"charge": "0", "unpaired_electrons": 1, "carriers": "on or beside the defect", "lowest_of_the_charges_tried_at_fermi_levels": "above 2.85 eV and below 2.95 eV", "formation_energy_in_r2scan_ev": 3.66, "bonds_of_the_added_Ag": "N at 2.25, Al at 2.45, N at 2.46, Al at 2.58 Å", "atoms_with_most_spin": [{"atom": "Ag109", "spin": 0.28}, {"atom": "Al17", "spin": 0.14, "from_the_added_atom_angstrom": 2.5, "bonds": "N at 1.78, N at 1.88, N at 1.91, Ag at 2.45 Å"}, {"atom": "N62", "spin": 0.14, "from_the_added_atom_angstrom": 2.5, "bonds": "Al at 1.85, Al at 1.86, Al at 1.86, Ag at 2.46 Å"}], "unpaired_electrons_tried_in_either_method": [1], "starts": {"HSE06": 1, "r²SCAN": 15}, "largest_force_ev_per_angstrom": 0.006, "relaxed_positions_of_atoms_that_moved_over_0.15_angstrom": {"Al6": [10.68, 4.91, 9.48], "Al12": [8.09, 4.7, 7.93], "Al17": [5.16, 0.21, 7.6], "Al29": [11.61, 4.39, 6.51], "Al38": [2.42, 3.84, 8.85], "Al54": [6.26, 3.91, 6.3], "N58": [4.12, 0.02, 9.19], "N62": [6.58, 2.09, 6.4], "N65": [6.16, 4.65, 8.02], "N69": [7.94, 4.85, 5.99], "N75": [0.97, 4.93, 8.37], "N82": [0.0, 6.3, 6.13], "N97": [2.56, 3.61, 6.95], "Ag109": [4.45, 2.55, 7.54]}}, {"charge": "−1", "unpaired_electrons": 0, "carriers": "on or beside the defect", "lowest_of_the_charges_tried_at_fermi_levels": "above 2.95 eV", "formation_energy_in_r2scan_ev": 5.99, "correction_included_in_hse06_ev": -0.1, "bonds_of_the_added_Ag": "N at 2.33, Al at 2.40, Al at 2.62, Al at 2.65, Al at 3.00, Al at 3.06 Å", "unpaired_electrons_tried_in_either_method": [0], "starts": {"HSE06": 1, "r²SCAN": 18}, "largest_force_ev_per_angstrom": 0.049, "relaxed_positions_of_atoms_that_moved_over_0.15_angstrom": {"Al2": [7.13, 1.36, 4.76], "Al5": [3.89, 8.5, 9.4], "Al6": [10.68, 4.92, 9.51], "Al12": [8.09, 4.7, 7.93], "Al17": [5.05, 0.27, 7.66], "Al29": [11.62, 4.38, 6.54], "Al54": [6.26, 3.92, 6.3], "N58": [4.11, -0.05, 9.3], "N62": [6.71, 2.16, 6.32], "N65": [6.17, 4.67, 8.02], "N69": [7.96, 4.89, 6.0], "N75": [0.96, 4.93, 8.41], "N82": [0.0, 6.3, 6.14], "N87": [8.77, 2.11, 4.29], "N97": [2.48, 3.71, 6.91], "Ag109": [4.41, 2.58, 7.58]}}]}